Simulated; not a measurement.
{"formula": "Ag8GeTe6", "space_group": "P1", "property": "electric field gradients and quadrupole couplings", "method": {"name": "r²SCAN+rVV10", "program": "dft", "known_error": "In our tests on 74 crystals, 83 quadrupole couplings of various elements lay typically 10% from the measured ones, and within 25% four times in five, though small ones can be far off."}, "notes": ["The gradients are for atoms at rest. Vzz is the tensor's principal value of largest size. A coupling is the size of eQVzz/h, for the isotope's tabulated quadrupole moment Q (Stone, IAEA, INDC(NDS)-0833, 2021). A site's number counts its element's sites in the structure's order.", "Spin–orbit coupling is left out, which can move the gradients at and beside Te. In our tests it moved some heavy elements' by next to nothing, and Bi's in Bi₂Se₃ by over half.", "The remaining notes are on the crystal's structure and ground state.", "r²SCAN+rVV10 puts Cu's and Ag's filled d levels too high, so such a compound's gap is typically 0.6 to 1.1 eV too narrow, and can close."], "caution": "Some of these results are doubtful; see the notes after them.", "values": {"sites": {"Ag1": {"Vzz_1e21_V_per_m2": 9.58, "asymmetry": 0.64}, "Ag2": {"Vzz_1e21_V_per_m2": -3.59, "asymmetry": 0.64}, "Ag3": {"Vzz_1e21_V_per_m2": -8.33, "asymmetry": 0.86}, "Ag4": {"Vzz_1e21_V_per_m2": 3.75, "asymmetry": 0.77}, "Ag5": {"Vzz_1e21_V_per_m2": 7.36, "asymmetry": 0.94}, "Ag6": {"Vzz_1e21_V_per_m2": -5.24, "asymmetry": 0.47}, "Ag7": {"Vzz_1e21_V_per_m2": -9.97, "asymmetry": 0.22}, "Ag8": {"Vzz_1e21_V_per_m2": -8.52, "asymmetry": 0.67}, "Ge": {"Vzz_1e21_V_per_m2": -1.58, "asymmetry": 0.5, "Vzz_axis": "at 14° to its shortest bond (to Te)", "isotope": "73Ge", "quadrupole_coupling_size_MHz": 7.49, "highest_NQR_line_MHz": 1.22}, "Te1": {"Vzz_1e21_V_per_m2": 10.5, "asymmetry": 0.91}, "Te2": {"Vzz_1e21_V_per_m2": 32.6, "asymmetry": 0.55}, "Te3": {"Vzz_1e21_V_per_m2": 32.7, "asymmetry": 0.38}, "Te4": {"Vzz_1e21_V_per_m2": 42.2, "asymmetry": 0.32}, "Te5": {"Vzz_1e21_V_per_m2": -18.9, "asymmetry": 0.29}, "Te6": {"Vzz_1e21_V_per_m2": 37.7, "asymmetry": 0.71}}}, "structure": {"cell": {"a": 8.013, "b": 8.069, "c": 8.037, "alpha": 61.25, "beta": 61.92, "gamma": 62.64}, "sites": [["Ag", "1a", 0, 0, 0], ["Ag", "1a", 0.0297, 0.349, 0.4542], ["Ag", "1a", 0.1391, 0.2109, 0.125], ["Ag", "1a", 0.4197, 0.8034, 0.2229], ["Ag", "1a", 0.5614, 0.9651, 0.4008], ["Ag", "1a", 0.7107, 0.9826, 0.8564], ["Ag", "1a", 0.7632, 0.181, 0.4288], ["Ag", "1a", 0.9692, 0.7615, 0.4186], ["Ge", "1a", 0.5534, 0.4928, 0.9339], ["Te", "1a", 0.1051, 0.9428, 0.5273], ["Te", "1a", 0.4255, 0.3868, 0.3184], ["Te", "1a", 0.4225, 0.8735, 0.8261], ["Te", "1a", 0.4374, 0.3601, 0.7906], ["Te", "1a", 0.826, 0.6988, 0.1994], ["Te", "1a", 0.9325, 0.4058, 0.8217]], "relaxed_in": "r²SCAN+rVV10", "starting_structure": "a calculated one from the Alexandria database"}, "ground_state": {"method": "r²SCAN+rVV10", "program": "dft", "energy_above_hull_meV_per_atom": 14, "magnetic_order": "none"}, "notes_on_the_results": {"notes": ["By Löwdin's projections, Ge's p orbital along the axis of Vzz holds 0.84 electrons, and the two across it 0.83 each on average. These counts move charge from anions to cations, so they compare only between sites with like neighbours, and to about 0.03 electron. In our tests an imbalance of under 0.2 electron followed the gradient poorly.", "Where the asymmetry is near 1, Vzz's sign and axis say little.", "The remaining notes are on the crystal's structure and ground state.", "The crystal's relaxation moved far from the starting structure.", "The crystal lies 14 meV per atom above another structure of this formula, one built by analogy with a form of Ag₈GeS₆, in space group Pna2_1.", "The ground state's band edges weren't searched for again with spin–orbit coupling, so its gap with that may be too wide."]}, "run_times": {"this_property": ["r²SCAN+rVV10 single point with electric field gradients (15 atoms, 120 k-points): 57 s on 16 vCPUs (Intel Xeon).", "r²SCAN+rVV10 single point (15 atoms, 120 k-points): 79 s on 16 vCPUs (Intel Xeon).", "Together these used 36 vCPU-minutes."]}}